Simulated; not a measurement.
{"formula": "ZnW2O6", "space_group": "Cc", "property": "refractive index and optical absorption", "method": {"name": "r²SCAN+U by independent particles, moved to HSE06's gap, without excitons, local fields, phonons or spin–orbit coupling", "program": "dft", "known_error": "We have no test on magnets, and in our tests on 54 other crystals with direct gaps over 1.2 eV, it missed the refractive index measured below the gap by 3% on average."}, "notes": ["Those differ slightly, which adds to the error of any difference between the runs, and can by itself fail a check.", "In a magnet one shift for all transitions is crude, and those within an ion's own shell, which colour many such crystals, are missing. If p, d or f levels of W form a band edge, spin–orbit coupling mixes them, which can brighten a weak or forbidden transition, though not one that parity forbids, and can shrink the spread between polarisations.", "Spin–orbit coupling, which is left out, may change the gap and this spectrum.", "The onsets share the error of HSE06's gap. In our one test on a magnet of a 4d or 5d metal HSE06's gap was about 2 eV wider than the measured one, and in 44 magnetic insulators of 3d metals it missed by 0.7 eV on average.", "The remaining notes are on the crystal's structure and ground state.", "The gap in r²SCAN+U may be too narrow, but a U on Mo or W can also open a gap in a crystal that is really a metal.", "The magnetic orders were compared without spin–orbit coupling, which is strong on W, and can change which is lowest.", "r²SCAN+U can choose the wrong magnetic order, or give one to a crystal that really has none.", "A U can give moments to a compound with one d electron that really has none, as it does the metal SrVO₃, and VO₂, whose ions really pair.", "With a U, an order of the d orbitals can distort a crystal far more than it really does."], "caution": "Some of these results are doubtful; see the notes after them.", "values": {"refractive_index_at_long_wavelengths": 2.76, "electronic_permittivity": 7.6, "refractive_index_at_589_nm": 2.55, "refractive_index_at_589_nm_by_polarisation": {"nearly perpendicular to the ab plane": 2.16, "at 8° from a": 2.52, "along b": 2.92}, "birefringence_at_long_wavelengths": 0.289, "birefringence_at_589_nm": 0.763, "abbe_number": null, "onset_of_direct_absorption_at_1_per_μm_eV": 0.8, "onset_above_band_gap_eV": 0.29, "onset_of_direct_absorption_at_10_per_μm_eV": 1.54, "direct_absorption_at_589_nm_per_μm": 13, "efficiency_of_an_ideal_solar_cell_0.5_μm_thick_by_direct_absorption_percent": 12.9}, "structure": {"cell": {"a": 10.15, "b": 11.252, "c": 8.978, "beta": 123.74}, "sites": [["Zn", "4a", 0, 0.1228, 0], ["Zn", "4a", 0.0006, 0.3758, 0.501], ["W", "4a", 0.1022, 0.1296, 0.7409], ["W", "4a", 0.11, 0.3798, 0.2476], ["W", "4a", 0.3559, 0.1254, 0.2555], ["W", "4a", 0.3664, 0.3739, 0.7591], ["O", "4a", 0.0054, 0.4878, 0.3122], ["O", "4a", 0.0061, 0.2376, 0.8207], ["O", "4a", 0.1792, 0.2632, 0.6792], ["O", "4a", 0.1815, 0.2425, 0.1854], ["O", "4a", 0.1845, 0.4886, 0.6801], ["O", "4a", 0.1858, 0.005, 0.1901], ["O", "4a", 0.3085, 0.3733, 0.4961], ["O", "4a", 0.3125, 0.124, 0.0122], ["O", "4a", 0.42, 0.3743, 0.0023], ["O", "4a", 0.4261, 0.1222, 0.4923], ["O", "4a", 0.4917, 0.2391, 0.8108], ["O", "4a", 0.4958, 0.491, 0.3177]], "relaxed_in": "r²SCAN+U (U = 3 eV on W)", "starting_structure": "a calculated one from the Alexandria database"}, "ground_state": {"method": "r²SCAN+U", "program": "dft", "energy_above_hull_meV_per_atom": 105, "magnetic_order": "ferrimagnetic"}, "notes_on_the_results": {"notes": ["Every transition is moved down by 0.11 eV, which makes the least direct gap 0.69 eV, as in HSE06. The band gap in HSE06 is 0.51 eV, and without a phonon or the flip of a spin nothing is absorbed between the two.", "The transition across r²SCAN+U's least direct gap, at Γ, is weak: its Kane energy 2|p|²/m is 0.05 eV, as a mean over polarisations. The first transition at that point whose mean Kane energy is 1 eV or more lies 2.59 eV higher.", "Some polarisation reaches 1 per μm at 0.72 eV, and at 0.91 eV all of them do, a spread of 0.19 eV. The first polarisation lies perpendicular to the ab plane and the last along a, 86° apart.", "Up to 8 eV, the mean ε₂, smoothed, has peaks of 3.9 at 1.7 eV and 6.5 at 5.0 eV.", "Light of 589 nm lies above the direct gap, so the index there is the real part of a complex one, which we haven't tested and which can change fast with the wavelength. The mean index doesn't rise from 656 nm to 486, where it is 2.42 and 2.26, so it has no Abbe number.", "Sunlight (AM1.5G) offers 66.5 mA/cm² above the band gap of 0.51 eV, of which a film 500 nm thick on a mirror, with no reflection at its front, absorbs 56.5 by direct transitions. With only the radiative loss of a perfect absorber with that gap, a film's efficiency would be 12.9%.", "Where absorption is strong near so narrow a direct gap, a small error in that gap changes the index greatly, even at long wavelengths. So the index, the permittivity and any birefringence may be far off.", "HSE06 can hold up moments and open a false gap in a compound of a 4d or 5d metal that is really a metal, as many ruthenates and molybdates are.", "The remaining notes are on the crystal's structure and ground state.", "The crystal's relaxation began in space group Pmn2_1 with 18 atoms in the primitive cell, and didn't keep that symmetry.", "One compound that might be among its lowest competing phases, W₈O₂₁ (from the Materials Project, space group Pbam, with 116 atoms in its primitive cell), went uncalculated, so the energy above the hull may be too low."]}, "run_times": {"this_property": ["HSE06 single point with band energies (36 atoms, 16 k-points, bands at 2 k-points, spin-polarised): 3.0 min on 16 vCPUs (AMD EPYC).", "PBEsol+U single point, 2 runs (36 atoms, 9 k-points, spin-polarised): 21 to 24 s each on 4 vCPUs (AMD EPYC).", "PBEsol+U search for the lowest filling of the orbitals (36 atoms, 9 k-points, spin-polarised, light settings): 3.7 min on 4 vCPUs (AMD EPYC).", "HSE06 single point with band energies (36 atoms, 16 k-points, bands at 2 k-points, spin-polarised): 6.7 min on 16 vCPUs (AMD EPYC).", "r²SCAN+U single point with independent-particle optics, 2 runs (36 atoms, 96 k-points, spin-polarised): 3.3 min (1 k-point for the optics, 85 empty bands) and 50 min (137 empty bands) on 16 vCPUs (AMD EPYC).", "Together these used 17 vCPU-hours."]}}